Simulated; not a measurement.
{"formula": "InGa2N3", "space_group": "Cmc2_1", "property": "point defect", "of": {"defect": "In vacancy"}, "method": {"name": "r²SCAN supercell at one k-point, searched from several starting structures in PBEsol, corrected for its size, and set against HSE06's band edges", "program": "VASP 6.6.1, with our DFT code for the band edges and the permittivity, and pydefect 0.10.1 for the correction", "known_error": "This sort of defect wasn't checked systematically, but donors' levels deeper than 0.1 eV were 0.4 eV from measured ones on average, and anion vacancies' 0.6 eV; formation energies were 0.5 eV off for Schottky and Frenkel pairs, nearly all in halides, and a like calculation of neutral oxygen vacancies was 0.8 eV off."}, "notes": ["Charges from +3 to −3 were calculated, in a supercell of 72 atoms whose images lie 9.9 Å apart. There, at one mean-value k-point, away from Γ, VASP relaxed 46 defect structures with PBEsol, and then, with r²SCAN, the best at each charge that the defect held. A relaxation stops, often at its first step in the second functional, once it is predicted to gain under 4 meV more in the first or 8 meV in the second, and that gain is counted. One that runs out of steps may have up to 50 meV left. The size correction (after Kumagai and Oba) uses a static permittivity of 10.6 to 12.0 by axis.", "The remaining notes are on the crystal's structure and ground state.", "The gap in r²SCAN is typically 20 to 30% too narrow, by our tests."], "caution": "Some of these results are doubtful; see the notes after them.", "values": {"host_band_gap_eV": 2.16, "stable_charges": [3, 0, -1, -2, -3], "further_charges_may_be_stable": true, "transition_levels": [{"charges": "+3/0", "above_valence_band_eV": 0.65, "below_conduction_band_eV": 1.52}, {"charges": "0/-1", "above_valence_band_eV": 1.25, "below_conduction_band_eV": 0.91}, {"charges": "-1/-2", "above_valence_band_eV": 1.53, "below_conduction_band_eV": 0.63}, {"charges": "-2/-3", "above_valence_band_eV": 2.03, "below_conduction_band_eV": 0.13}], "formation_energy_with_fermi_level_at_valence_band_top_eV": {"+3": 4.09, "+2": 4.77, "+1": 5.47, "0": 6.03, "-1": 7.28, "-2": 8.81, "-3": 10.84}, "formation_energy_with_fermi_level_in_mid_gap_eV": 6.03, "growth_for_these_energies": {"chemical_potentials_from_elements_at_0_K_eV": {"In": 0.0}, "in_equilibrium_with": ["the phases into which the crystal would decompose, in its place", "elemental In", "solid InN from the Materials Project"]}, "unpaired_electrons": {"+3": 0, "0": 3, "-1": 2, "-2": 1, "-3": 0}, "capture_of_a_carrier": {"charge_before": -1, "captures": "hole", "zero_phonon_line_eV": 1.25, "relaxation_energy_eV": 0.28, "mean_phonon_energy_meV": 45, "huang_rhys_factor": 6.3, "classical_barrier_to_nonradiative_capture_eV": 0.82, "emission_peak_if_radiative_eV": 0.96, "emission_width_at_300_K_eV": 0.32}}, "structure": {"cell": {"a": 9.919, "b": 5.72, "c": 5.335}, "sites": [["In", "4a", 0, 0.1751, 0], ["Ga", "8b", 0.1705, 0.3366, 0.4968], ["N", "4a", 0, 0.1926, 0.5935], ["N", "8b", 0.1804, 0.3467, 0.1304]], "relaxed_in": "r²SCAN", "starting_structure": "a calculated one from the Materials Project"}, "ground_state": {"method": "r²SCAN", "program": "our DFT code", "energy_above_hull_meV_per_atom": 12, "magnetic_order": "none"}, "notes_on_the_results": {"notes": ["Aligned by the mean electrostatic potential, HSE06's valence-band top lies 0.53 eV below r²SCAN's, and its conduction-band bottom 0.23 eV above r²SCAN's, whose gap is 1.40 eV with the supercell's settings. Unless it is said below, a deep level stays put while those edges move, so its depth changes by that edge's shift.", "The level (+3/0) takes more than one electron at once, but there the charge +2 lies 0.03 eV higher and +1 lies 0.09 eV higher, so near that a negative U isn't shown.", "At a charge of −3, its 4 nearest N (at first 2.16 Å away) move by 0.1 to 0.4 Å outwards. At a charge of −2, with one unpaired electron and 71% of the atoms' spin on two N, its 4 nearest N (at first 2.16 Å away) move by 0.1 to 0.4 Å outwards. At a charge of −1, with two unpaired electrons and 74% of the atoms' spin on three N, its 4 nearest N (at first 2.16 Å away) move about 0.15 Å outwards. At a charge of 0, with three unpaired electrons and 78% of the atoms' spin on four N, its 4 nearest N (at first 2.16 Å away) move about 0.15 Å outwards. At a charge of +3, one N atom nearby moves 2.1 Å, into the empty site, and then has 1 N at 1.16 Å.", "At a charge of +1 it or the atoms near it can rearrange, but the best such structure that was found misses being stable by 0.09 eV where it comes nearest: one N atom nearby moves 2.3 Å, into the empty site, and then has 1 N at 1.17 Å.", "By these energies the crystal can't form from N₂ at 1000 K and 1 bar (−1.03 eV for N), so, of the growths that its competing phases allow, the one that needs the least of that gas is taken, whether or not it is the best. These energies put the crystal 12 meV per atom above its competing phases of other formulas, which is within the functional's error, so it is taken as level with them, which narrows the chemical potentials' range or fixes them.", "At a charge of −1 the defect can capture a hole from the valence-band top, which frees 1.25 eV. The atoms then move, by 1.9 amu^½ Å in mass-weighted distance, and give 0.28 eV to phonons, so the emission peaks at 0.96 eV. Of that relaxation, 0.13 eV is the correction for the cell's size, mostly for the ions' polarisation beyond it. The motion and its forces are only those within the cell. By the forces that set off that motion, the phonons' mean energy is 45 meV, and so the Huang–Rhys factor is 6.3. That makes the band 0.27 eV wide at half its height in the cold, and 0.32 eV at 300 K. The two states' parabolas cross 0.82 eV up, which is the classical barrier to capture without light. Any error in HSE06's gap passes into these energies. Stiff modes rule the phonons' mean energy, so the Huang–Rhys factor is a lower bound. In our tests in GaN, this method's emission peaks were 0.15 to 0.9 eV too low.", "At a charge of −1 or above, the vacancy's holes can bond the anions around it in many ways. So further starting structures brought those anions together, or moved one towards the empty site. The most promising new structures, if any, were also relaxed in r²SCAN, and count where it finds them clearly lower. A still lower one isn't ruled out. That near the conduction-band bottom, and at so high a charge, (−2/−3) may not lie in the gap at all, given the error of the correction for the cell's size.", "The size correction reaches 2.5 eV, so the energy at a charge of −3 is less sure. The level (−2/−3) lies inside r²SCAN's own conduction band, and would leave the gap if it moved with that edge to HSE06's. Each charge's spin was chosen at a k-point that splits degenerate levels, and in PBEsol unless another came close there, so a higher one may be the true one. Only the nearest neighbours are listed, so longer bonds may be left out."]}, "run_times": {"this_property": ["Our DFT code, r²SCAN single point (12 atoms, 72 k-points): 5 s on 4 vCPUs (Intel Xeon 6975P-C).", "Our DFT code, HSE06 single point (12 atoms, 90 k-points): 46 s on 16 vCPUs (AMD EPYC).", "Our DFT code, r²SCAN single point with band energies (12 atoms, 150 k-points, bands at 4 k-points): 10 s on 4 vCPUs (AMD EPYC 9R45).", "Our DFT code, r²SCAN DFPT Γ-point phonons, permittivity and Born charges with their ground state (12 atoms, 144 k-points, 576-point k-mesh for the density and further k-points of its own for the field's response): 6.2 min on 4 vCPUs (AMD EPYC).", "pydefect, finite-size charge corrections, 59 runs: 2 to 5 s each on 4 vCPUs (AMD EPYC), summing to 3.0 min.", "Its runs, timed or not, include those on the perfect crystal, and any on an element, but not those behind its hull of competing phases."]}}